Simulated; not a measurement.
{"formula": "BiSiF7", "space_group": "P2_1", "property": "Seebeck coefficient against doping and temperature", "of": {"carriers": "electrons"}, "method": {"name": "Boltzmann equation at a constant relaxation time, on HSE06's bands with spin–orbit coupling, as our own script fitted them to its levels and r²SCAN's", "program": "The DFT code and BoltzTraP2 26.3.1", "known_error": "In our only tests with gaps over 1 eV in r²SCAN, on three oxides and TiCoSb, whose gaps reach 2.2 eV, it fell short of all 14 measured coefficients, typically by a third."}, "notes": ["BoltzTraP2 interpolated the bands from 176 k-points that symmetry leaves distinct, and misses further points near the edges by about 1 meV.", "Each mass is that of one parabolic band with as many electrons and the same conductivity or Seebeck coefficient.", "The values without an axis are for grains of all orientations side by side. In so low a symmetry the axes are the conductivity's principal ones, which are found anew at each doping and temperature.", "While one sign of carrier conducts, the coefficient depends on how the relaxation time changes with energy, and not on its length. The second set of values has scattering in proportion to the density of states, which in doped crystals missed measurements by more, nearly always falling short, and sometimes had the wrong sign.", "Doping only moves the Fermi level in the static crystal's bands, which is crude at 10²¹ per cm³. Phonon drag and polarons are left out, and whether the crystal can be so doped or so heated isn't calculated.", "The remaining notes are on the crystal's structure and ground state.", "Without spin–orbit coupling, the gap in r²SCAN of a compound of Pb, Bi or Po can be far wider than the real one, as it is in PbTe and Bi₂Te₃.", "With spin–orbit coupling a gap in r²SCAN is usually too narrow, so it needn't be nearer the real one than the gap without."], "caution": "Some of these results are doubtful; see the notes after them.", "values": {"net_doping_per_cm3": [1e+18, 1e+19, 1e+20, 1e+21], "seebeck_coefficient_microvolt_per_K": {"300 K": [-714, -516, -319, -133], "600 K": [-776, -578, -379, -182], "900 K": [-800, -602, -403, -203]}, "seebeck_coefficient_with_scattering_by_density_of_states_microvolt_per_K": {"300 K": [-678, -480, -286, -119], "600 K": [-774, -576, -379, -192], "900 K": [-817, -619, -421, -226]}, "seebeck_coefficient_by_axis_microvolt_per_K": {"best conducting": {"300 K": [-691, -493, -296, -160], "600 K": [-803, -605, -406, -205], "900 K": [-821, -623, -424, -222]}, "second": {"300 K": [-751, -553, -355, -112], "600 K": [-751, -552, -354, -156], "900 K": [-775, -576, -378, -177]}, "third": {"300 K": [-690, -492, -295, -103], "600 K": [-745, -547, -348, -150], "900 K": [-772, -573, -374, -174]}}, "conductivity_over_relaxation_time_1e18_per_ohm_m_s": {"300 K": [0.0043, 0.043, 0.43, 3.9], "600 K": [0.0037, 0.036, 0.36, 3.4], "900 K": [0.0032, 0.032, 0.32, 3.1]}, "conductivity_over_relaxation_time_by_axis_1e18_per_ohm_m_s": {"best conducting": {"300 K": [0.0062, 0.062, 0.6, 5.4], "600 K": [0.0054, 0.054, 0.54, 5.5], "900 K": [0.0054, 0.054, 0.54, 5.4]}, "second": {"300 K": [0.0049, 0.049, 0.5, 4.8], "600 K": [0.0043, 0.043, 0.42, 3.7], "900 K": [0.0034, 0.034, 0.33, 3.0]}, "third": {"300 K": [0.0019, 0.019, 0.18, 1.4], "600 K": [0.0013, 0.013, 0.12, 1.1], "900 K": [0.00097, 0.0097, 0.095, 0.85]}}, "fermi_level_above_the_conduction_band_bottom_eV": {"300 K": [-0.16, -0.1, -0.04, 0.04], "600 K": [-0.36, -0.24, -0.12, 0.01], "900 K": [-0.58, -0.4, -0.22, -0.03]}, "conductivity_mass_in_electron_masses": {"300 K": [6.5, 6.5, 6.6, 7.3], "600 K": [7.7, 7.7, 7.8, 8.2], "900 K": [8.7, 8.7, 8.8, 9.2]}, "seebeck_mass_in_electron_masses": {"300 K": [5.5, 5.5, 5.5, 5.2], "600 K": [4.5, 4.5, 4.4, 4.1], "900 K": [3.6, 3.6, 3.6, 3.3]}, "highest_power_factor_over_relaxation_time_1e10_W_per_m_K2_s": {"300 K": 7.1, "600 K": 11, "900 K": 13}, "doping_at_that_power_factor_per_cm3": {"300 K": 7e+20, "600 K": 1e+21, "900 K": 1e+21}, "seebeck_coefficient_at_that_power_factor_microvolt_per_K": {"300 K": -165, "600 K": -182, "900 K": -203}, "gap_of_these_bands_eV": 5.95}, "structure": {"cell": {"a": 5.915, "b": 5.185, "c": 7.864, "beta": 100.4}, "sites": [["Bi", "2a", 0.1689, 0, 0.1841], ["Si", "2a", 0.2996, 0.0233, 0.7174], ["F", "2a", 0.0681, 0.8357, 0.7176], ["F", "2a", 0.1031, 0.6301, 0.0387], ["F", "2a", 0.127, 0.2921, 0.7105], ["F", "2a", 0.2535, 0.0156, 0.5013], ["F", "2a", 0.3488, 0.0452, 0.9386], ["F", "2a", 0.4739, 0.7227, 0.2852], ["F", "2a", 0.4752, 0.7674, 0.732]], "relaxed_in": "r²SCAN", "starting_structure": "a guess, made by putting other elements into another crystal's structure, and relaxing or resizing it with learned potentials"}, "ground_state": {"method": "r²SCAN", "program": "dft", "energy_above_hull_meV_per_atom": 0, "magnetic_order": "none"}, "notes_on_the_results": {"notes": ["The electrons are so heavy that they may hop rather than move in bands, which the calculation assumes.", "The bands are r²SCAN's, corrected by a fit to HSE06's own levels at 38 k-points. Near the edges the fit misses a point that is left out of it by about 6 meV, on average.", "The bands have a gap of 5.95 eV, against a gap of 5.03 eV in r²SCAN with spin–orbit coupling.", "Within 0.3 eV of their bottom, the conduction bands have minima at a point near k = (0.12, 0, 0.27) (2 valleys, in one spin–orbit branch) and at the zone-boundary point k = (0, 0.5, 0.5) (one valley, 0.23 eV higher). Here k is in the reciprocal axes of the conventional cell. Valleys with a barrier of under 15 meV between them count as one. Where the coupling parts the spins, a valley that is named for a point may lie beside it.", "The highest power factor is sought among the dopings of 10¹⁷ to 10²¹ per cm³ that give the coefficient the carriers' own sign, and leave the Fermi level within 0.5 eV of the gap. At 600 and 900 K it is still rising at one of those limits."]}, "run_times": {"this_property": ["r²SCAN+SOC single point with band energies, 4 runs (18 atoms, 48 k-points): from 16 s (bands at 8 k-points) to 45 s (bands at 85 k-points) on 16 vCPUs (AMD EPYC), summing to 2.3 min.", "Gaussian-process model of a hybrid's correction to the bands, 3 runs: 2 s each on 4 vCPUs (Intel Xeon), summing to 6 s.", "HSE06+SOC single point with band energies, 2 runs (18 atoms, 18 k-points, light settings): 2.6 min (bands at 12 k-points) and 3.2 min (bands at 18 k-points) on 16 vCPUs (AMD EPYC).", "BoltzTraP2, band interpolation and Boltzmann transport (18 atoms, 16 bands, 176 irreducible k-points): 4 s on 4 vCPUs (Intel Xeon).", "BoltzTraP2, band interpolation and search for valleys (18 atoms, 16 bands, 176 irreducible k-points): 2 s on 4 vCPUs (Intel Xeon).", "Together these used 2.2 vCPU-hours."]}}